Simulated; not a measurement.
{"formula": "ScAg3Zn4", "space_group": "P4/mmm", "property": "relaxed structure and formation energy", "method": {"name": "r²SCAN", "program": "dft", "known_error": "On alloys and other crystals with few anions or none in our tests, it missed measured formation enthalpies by 0.05 eV per atom and volumes by 1.5% on average. Its competing phases and elements may have used any of our builds. Put on one zero, their energies agreed within 0.13 meV per atom in nine of ten, but about one magnetic run in fifty ended in another state."}, "notes": ["A learned potential took the relaxation's first steps, and DFT finished it. No distortion of lower symmetry was looked for, except any that an order of spins or orbitals brings, so the crystal may be unstable against one.", "The hull is built from a list of measured and predicted phases of these elements, in the same method. Most of those were relaxed by a learned potential and then loosely by DFT, which in a few left the potential's cell as it was.", "In our tests the cohesive energies of 22 transition metals missed by 0.4 eV per atom on average, and a compound carries its elements' errors in proportion.", "The states at the Fermi level are averaged over about 0.1 eV.", "A label such as Ag1 counts that element's sites, in the structure's order.", "The formation energy is relative to hcp Sc (ferromagnetic in r²SCAN, unlike the real metal; the moments lower that metal by about 40 meV per Sc atom), fcc Ag and hcp Zn.", "Our list of phases has no other structure of this formula, so none was compared."], "structure": {"cell": {"a": 4.471, "c": 6.48}, "sites": [["Sc", "1a", 0, 0, 0], ["Ag", "1b", 0, 0, 0.5], ["Ag", "1c", 0.5, 0.5, 0], ["Ag", "1d", 0.5, 0.5, 0.5], ["Zn", "4i", 0, 0.5, 0.2627]], "relaxed_in": "r²SCAN", "before_relaxation": {"source": "a calculated one from the Alexandria database", "space_group": "Pmma", "cell": {"a": 9.11, "b": 6.467, "c": 4.557}, "sites": [["Sc", "2a", 0, 0, 0], ["Ag", "2b", 0, 0.5, 0], ["Ag", "2e", 0.25, 0, 0.4854], ["Ag", "2f", 0.25, 0.5, 0.4789], ["Zn", "4h", 0, 0.2616, 0.5], ["Zn", "4k", 0.25, 0.2615, 0.9807]]}}, "values": {"formation_energy_eV_per_atom": -0.115, "energy_above_hull_meV_per_atom": 80, "cohesive_energy_eV_per_atom": 2.43, "band_gap_eV": 0.0, "states_at_fermi_level_per_eV_per_atom": 0.35, "unenhanced_sommerfeld_coefficient_mJ_per_K2_per_mol_of_atoms": 0.82, "density_g_per_cm3": 8.08, "volume_Å3_per_atom": 16.2, "magnetic_order": "none", "dimensions_of_bonding": 3, "is_polar": false, "nearest_neighbours_Å": {"Ag–Zn": 2.71, "Sc–Zn": 2.81}, "neighbours": {"Sc": "8 Zn at 2.81 Å and 6 Ag (4 at 3.16 and 2 at 3.24 Å)", "Ag1": "8 Zn at 2.71 Å, 4 Ag at 3.16 Å and 2 Sc at 3.24 Å", "Ag2": "8 Zn at 2.81 Å, 4 Sc at 3.16 Å and 2 Ag at 3.24 Å", "Ag3": "8 Zn at 2.71 Å and 6 Ag (4 at 3.16 and 2 at 3.24 Å)", "Zn": "6 Ag (4 at 2.71 and 2 at 2.81 Å), 2 Sc at 2.81 Å and 5 Zn (1 at 3.08 and 4 at 3.16 Å)"}, "lowest_mixture_of_other_formulas": [{"formula": "Ag", "share_of_atoms": 0.375}, {"formula": "ScZn3", "space_group": "Pnma", "share_of_atoms": 0.312, "formation_energy_eV_per_atom": -0.359, "structure_is_by_analogy": true}, {"formula": "Sc3Zn17", "space_group": "Im-3", "share_of_atoms": 0.312, "formation_energy_eV_per_atom": -0.263, "structure_is_from": "the Materials Project"}], "energy_above_that_mixture_meV_per_atom": 80}, "notes_on_the_results": {"notes": ["The crystal's relaxation began in space group Pmma with 16 atoms in the primitive cell, and ended within 0.03 Å of the higher symmetry of space group P4/mmm.", "No lower state came from starting with parallel or opposed spins."]}, "run_times": {"relaxation_and_ground_state": ["The learned potential PET-MAD, first guess at the structure, which DFT may not use (16 atoms): 14 s on 4 vCPUs (AMD EPYC).", "r²SCAN single point, 12 runs: from 15 s (8 atoms, 64 k-points, spin-polarised) to 44 s (16 atoms, 128 k-points, spin-polarised, light settings) on 4 vCPUs (Intel Xeon), summing to 5.2 min.", "r²SCAN single point, 10 runs: from 8 s (16 atoms, 320 k-points) to 35 s (32 atoms, 60 k-points, spin-polarised, light settings) on 16 vCPUs, summing to 3.2 min.", "r²SCAN relaxation, 3 runs: from 12 s (8 atoms, 640 k-points, 6 steps) to 40 s (16 atoms, 320 k-points, 9 steps) on 16 vCPUs, summing to 79 s.", "r²SCAN relaxation (8 atoms, 294 k-points, 6 steps): 26 s on 4 vCPUs (Intel Xeon).", "r²SCAN single point with band energies (8 atoms, 384 k-points, bands at 179 k-points): 27 s on 4 vCPUs (Intel Xeon).", "Together these used 98 vCPU-minutes."]}}